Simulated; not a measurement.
{"formula": "HfPd6Zn5", "space_group": "Cmmm", "property": "optical response and colour of a metal", "method": {"name": "r²SCAN", "program": "dft", "known_error": "In our tests on 21 metals, its reflectance near 633 nm missed the measured one by 4 percentage points in the median, but by 19 to 28 in copper, TiN and AuAl₂, and in an earlier test by 38 in VN."}, "notes": ["The spectrum is that of independent particles, without local fields or spin–orbit coupling. The free electrons' damping isn't calculated, but taken as 0.1 eV. The transitions between bands are smeared by 0.1 eV, and their lifetimes, which would smooth peaks and dips, are left out.", "A reflectance is a flat surface's at normal incidence, and the colour is that of its mirror reflection in daylight. They and ε are means over polarisations. The film is free-standing and has that mean ε, and the sunlight is AM1.5G. The sphere is far smaller than the wavelength, and a value for a range is a mean over photon energy. The dip is the lowest clear local minimum from 390 to 750 nm, and its place is only rough.", "The lowest plasmon is taken as the first energy at which ε₁ rises through zero with an ε₂ under 2, or under 5 if that zero is sharp. The strongest peak of energy loss can lie far higher. Over 8 eV ε₁ often grazes zero, so the plasmon can be many eV wide, and another zero could have counted. Its energy hasn't been tested against measurement."], "structure": {"cell": {"a": 4.076, "b": 12.155, "c": 7.075}, "sites": [["Hf", "2a", 0, 0, 0], ["Pd", "4l", 0, 0.5, 0.2552], ["Pd", "8n", 0, 0.1686, 0.257], ["Zn", "2d", 0, 0, 0.5], ["Zn", "4i", 0, 0.3275, 0], ["Zn", "4j", 0, 0.337, 0.5]], "relaxed_in": "r²SCAN", "starting_structure": "a calculated one from the Alexandria database"}, "values": {"unscreened_plasma_energy_of_free_electrons_eV": 4.67, "least_unscreened_plasma_energy_over_polarisations_eV": 2.89, "polarisation_of_plasmon_and_onset": "along c", "lowest_plasmon_eV": 11.67, "interband_onset_eV": null, "reflectance_percent": {"450 nm": 50, "550 nm": 54, "633 nm": 53, "650 nm": 54}, "permittivity_at_633_nm": {"ε1": 0.27, "ε2": 20}, "dip_in_reflectance": {"wavelength_nm": 470, "reflectance_percent": 49}, "interband_ε2": {"0.5 eV": 50, "0.75 eV": 33, "1 eV": 23, "1.25 eV": 24, "1.5 eV": 24, "2 eV": 19, "3 eV": 15, "5 eV": 7.4}, "colour_CIELAB": {"L*": 78, "a*": -1, "b*": 3, "C*": 3}, "sunlight_absorbed_by_an_opaque_piece_percent": 41, "daylight_through_a_10_nm_film_percent": 24, "width_of_hyperbolic_range_eV": 0.0, "absorption_of_a_small_sphere_in_water_um2_per_um3": {"400 to 700 nm": 15, "700 to 1350 nm": 5.6}, "mean_interband_ε2_from_800_to_2500_nm": 29}, "ground_state": {"method": "r²SCAN", "program": "dft", "energy_above_hull_meV_per_atom": 16, "magnetic_order": "none"}, "notes_on_the_results": {"notes": ["The free electrons' plasma energy is 4.67 eV (4.4 along a, 2.9 along b and 6.1 along c). The plasmon is given for light polarised along c, where the crystal conducts best. That polarisation's ε₁ first rises through zero at 2.02 eV, but with an ε₂ of 19 that is too damped to count as a plasmon. The lowest zero that is sharp, or has little loss, is the plasmon at 11.67 eV.", "For light polarised along c, the ε₂ of the transitions between bands is already over 1 at 0.3 eV, the lowest energy that is looked at, so no onset is given. A clear window, in which it stays under 1 just above the plasmon, is looked for only where the plasmon lies under 5 eV.", "At 633 nm, by axis, ε is −0.04 + 18i along a, 1.3 + 23i along b and −0.49 + 18i along c. Depending on the polarisation, it reflects 52% along a, 55% along b and 52% along c, a contrast of 3 points.", "The absorption of a small sphere of it in water has no strong, clear peak between 0.5 and 5 eV, but rises to 65 μm² per μm³ by 5 eV. The sphere's plasmon needs ε₁ near −3.5 and a small ε₂.", "From 0.49 eV to 2.13 eV, ε₁ is negative for one polarisation and positive for another, and that is the widest of several such stretches. But to count as hyperbolic it has to be larger in size than ε₂ in both, and no such range is 0.05 eV wide. Within that stretch it comes nearest at 1.08 eV, where ε is −9.8 + 23i along a, 15 + 30i along b and −22 + 20i along c."]}, "run_times": {"this_property": ["r²SCAN single point with independent-particle optics (12 atoms, 324 k-points, 188 bands, k·p interpolation between the k-points): 4.5 min on 4 vCPUs (AMD EPYC)."]}}